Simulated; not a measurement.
{"formula": "Y2Ir3Si5", "space_group": "Ibam", "property": "vacancy", "of": {"defect": "Y vacancy", "charge": 0}, "method": {"name": "r²SCAN supercell, relaxed in a fixed cell", "program": "dft", "known_error": "In 25 pure metals the vacancy's energy was 0.3 eV from the measured one on average and up to 1.1 eV off; no alloy or metallic compound was checked, and of magnetic compounds only two oxides, whose O vacancies were 0.3 and 0.9 eV too high."}, "notes": ["It is in a supercell of 60 atoms that repeats every 9.9 Å.", "In the compound the chemical potential of Y is at most its element's, and wherever it is lower, the vacancy costs less by as much.", "The values leave out spin–orbit coupling."], "values": {"formation_energy_with_its_atom_put_in_its_element_eV": 4.79, "the_same_with_no_atom_moved_eV": 5.05, "element_as": "hcp Y (space group P6_3/mmc, ferromagnetic in r²SCAN, unlike the real metal; the moments lower that metal by about 40 meV per Y atom)", "change_of_net_moment_muB": 0.0}, "structure": {"cell": {"a": 9.944, "b": 11.412, "c": 5.817}, "sites": [["Y", "8j", 0.2293, 0.3694, 0], ["Ir", "4a", 0, 0, 0.25], ["Ir", "8j", 0.1146, 0.6394, 0], ["Si", "4b", 0.5, 0, 0.25], ["Si", "8g", 0, 0.2268, 0.25], ["Si", "8j", 0.1547, 0.106, 0]], "relaxed_in": "r²SCAN", "starting_structure": "a calculated one from the Materials Project"}, "ground_state": {"method": "r²SCAN", "program": "dft", "energy_above_hull_meV_per_atom": 0, "magnetic_order": "none"}, "notes_on_the_results": {"notes": ["Relaxing moves the nearest atoms: 10 Si by 0.01 to 0.24 Å inwards; 7 Ir by 0.03 Å outwards on average.", "A learned potential (PET-OMat) gave DFT its first guess, and found no other low minimum by pushing the atoms around this vacancy."]}, "run_times": {"this_property": ["The learned potential PET-OMat, relaxations of a supercell with a vacancy (59 atoms, 1 defect position): 38 s on 16 vCPUs (AMD EPYC).", "r²SCAN relaxation in a fixed cell, 2 runs (16 k-points): 28 s (60 atoms, 4 steps) and 31 s (59 atoms, 5 steps) on 16 vCPUs (AMD EPYC).", "r²SCAN single point, 5 runs: from 21 s (59 atoms, 16 k-points) to 2.2 min (59 atoms, 144 k-points) on 16 vCPUs (AMD EPYC), summing to 5.6 min.", "r²SCAN single point (20 atoms, 48 k-points): 13 s on 4 vCPUs (AMD EPYC).", "Together these used 1.9 vCPU-hours.", "Its runs, timed or not, include those on the perfect crystal, but not any shared ones behind its element's energy."]}}